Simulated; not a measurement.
{"formula": "PuCl4", "space_group": "Cmmm", "property": "electric field gradients and quadrupole couplings", "method": {"name": "r²SCAN+rVV10", "program": "dft", "known_error": "In our tests on 74 crystals, none a known magnet or with a U, 83 quadrupole couplings lay typically 10% from the measured ones, but small ones can be far off, and in four salts with nearly degenerate d orbitals Fe's Mössbauer splittings were mostly 1.6 to 3 times too large."}, "notes": ["The gradients are for atoms at rest. Vzz is the tensor's principal value of largest size. A coupling is the size of eQVzz/h, for the isotope's tabulated quadrupole moment Q (Stone, IAEA, INDC(NDS)-0833, 2021). A site's number counts its element's sites in the structure's order.", "Spin–orbit coupling is left out, which can move the gradients at and beside Pu. In our tests it moved some heavy elements' by next to nothing, and Bi's in Bi₂Se₃ by over half.", "The gradients are those of the magnetic state, whose order, uneven filling of the orbitals or slight distortion can give a site a gradient or an asymmetry that the structure's symmetry forbids. Where it makes a site's atoms differ, the largest is given. An NQR line leaves out the hyperfine field of that order, which would split it.", "The remaining notes are on the crystal's structure and ground state.", "A partly filled 5f shell has several states in r²SCAN, and a calculation can end in one that is up to 0.1 eV per atom above the lowest, with another gap and another ranking of the magnetic orders.", "r²SCAN puts the filled 5f levels of plutonium too high and the empty ones too low, so the real gap may be much wider than r²SCAN's, as it was by 1.5 to 2 eV in our tests of three dioxides.", "r²SCAN+rVV10 can choose the wrong magnetic order, or give one to a crystal that really has none."], "caution": "The crystal's structure or ground state is in some doubt; see the notes after the results.", "values": {"sites": {"Pu": {"Vzz_1e21_V_per_m2": null}, "Cl1": {"Vzz_1e21_V_per_m2": 4.72, "asymmetry": 0.74, "Vzz_axis": "along a (towards a neighbouring Pu)", "isotope": "35Cl", "quadrupole_coupling_size_MHz": 9.33, "highest_NQR_line_MHz": 5.07}, "Cl2": {"Vzz_1e21_V_per_m2": -7.38, "asymmetry": 0.38, "Vzz_axis": "along a", "isotope": "35Cl", "quadrupole_coupling_size_MHz": 14.6, "highest_NQR_line_MHz": 7.46}}}, "structure": {"cell": {"a": 8.68, "b": 7.87, "c": 4.172}, "sites": [["Pu", "2a", 0, 0, 0], ["Cl", "4g", 0.2877, 0, 0], ["Cl", "4j", 0, 0.2142, 0.5]], "relaxed_in": "r²SCAN+rVV10", "starting_structure": "a calculated one from the Open Quantum Materials Database"}, "ground_state": {"method": "r²SCAN+rVV10", "program": "dft", "energy_above_hull_meV_per_atom": 65, "magnetic_order": "ferromagnetic", "kind_of_order_is_decided_in_this_method": false}, "notes_on_the_results": {"notes": ["In 10²¹ V/m², Vzz comes out as +37.5 (asymmetry 0.42) at Pu. That isn't given as a value, since the f shell may be partly filled, and this calculation can't be relied on for which of its orbitals are filled.", "By Löwdin's projections, Cl1's p orbital along the axis of Vzz holds 1.69 electrons, and the two across it 1.78 each on average; Cl2's p orbital along the axis of Vzz holds 1.83 electrons, and the two across it 1.71 each on average. These counts move charge from anions to cations, so they compare only between sites with like neighbours, and to about 0.03 electron. In our tests an imbalance of under 0.2 electron followed the gradient poorly.", "The remaining notes are on the crystal's structure and ground state.", "The crystal lies 65 meV per atom above another structure of this formula, one built by analogy with a form of ThCl₄, in space group C2/c.", "The ground state's moments on plutonium are the spins alone, without the orbital moments that spin–orbit coupling brings. The real moments on plutonium, and their order, may be quite different, or they may vanish.", "The magnetic order is undecided, since the lowest states are too close to rank with confidence.", "The gap depends on the order: in r²SCAN+rVV10 and on the same k-points, another state, with opposed spins and no net moment, has a gap that is 0.13 eV wider."]}, "run_times": {"this_property": ["r²SCAN+rVV10 single point with electric field gradients (5 atoms, 512 k-points, spin-polarised): 19 s on 16 vCPUs (Intel Xeon).", "r²SCAN+rVV10 single point (5 atoms, 512 k-points, spin-polarised): 24 s on 16 vCPUs (Intel Xeon).", "Together these used 11 vCPU-minutes."]}}